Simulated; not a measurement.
{"molecule": "Ti(NHMe)4", "what": "The cross section and rate for the ionisation of tetrakis(methylamido)titanium by electrons, with its polarisability, in the gas", "formula": "C4H16N4Ti", "ligands": {"NHMe": "methylamido"}, "about": "Each species is calculated as one molecule in vacuum, in its lowest form found. Molecules are chosen to fill series, and some have never been made.", "series": ["The ions of M(NHMe)4, in the gas", "The ions of TiX4, in the gas", "The ions of TiH₄₋ₙ(NHMe)ₙ, in the gas", "The ions of TiCl₄₋ₙ(NHMe)ₙ, in the gas", "The ions of Ti(NHMe)₄₋ₙ(NMe2)ₙ, in the gas", "The ions of Ti(NHMe)₄₋ₙ(OMe)ₙ, in the gas"], "method": {"structure": "The lowest form found of the neutral, a singlet, from starts that the learned potential OrbMol-v2 proposed. It was relaxed in ωB97X-D3(BJ), in PySCF.", "cross_section": "The binary-encounter-Bethe (BEB) model of Kim and Rudd (Phys. Rev. A 50, 3954), a formula with no fitted constant, on the binding and kinetic energies of Hartree–Fock orbitals from PySCF 2.15.1. Those are in def2-TZVP. The level with the largest share (95%) of the orbital that ωB97X-D3(BJ)'s ion lacks is moved to ωB97M-V's vertical ionisation energy, as is any that lies above that, and the others keep Hartree–Fock's energies, which are often too deep. The rates depend strongly on those levels, so they're rougher than the peak. It's the total over all the ions that a collision gives, but leaves out excitation followed by autoionisation. Orbitals of like energies are listed together. Atoms beyond Ne have that basis uncontracted, and SBKJC core potentials, after Huo and Kim (Chem. Phys. Lett. 319, 576). Ionisation from those cores is left out.", "on_G₀W₀'s_levels": "The same sum, on ωB97X-D3(BJ)'s orbitals in that basis, with their binding energies from PySCF's G₀W₀ (density-fitted, by analytic continuation), and with no level moved. Each estimates a band of the photoelectron spectrum, without spin–orbit coupling, though beyond about 20 eV a real band often breaks up into satellites. Levels that DFT puts deeper than 40 eV only keep DFT's energies, and are marked so. A level's make-up is Löwdin's, in the free atoms' orbitals.", "dipole_and_polarisability": "ωB97M-V without its VV10 term, in PySCF, with all electrons in x2c-TZVPPall and diffuse functions. The polarisability is the electronic part alone, from the dipole in small static fields."}, "checks_against_measurements": ["On 1 measured peak cross section of a transition metal's compound, BEB on Hartree–Fock's levels is off by 0.30 Å² (2.0%), but that is too few to judge. BEB on G₀W₀'s levels is off by 9.7%.", "The rates, and the cross sections away from the peak, aren't checked.", "On 23 measured first photoelectron bands of transition metals' compounds (mostly closed shells), G₀W₀ is off by a mean of 0.25 eV (2.6%) and at most 0.7 eV, which passes the limit of 5% that was set beforehand. Their deeper levels aren't checked.", "On 16 measured polarisabilities (of hydrides, halides, three metallocenes and OsO4), ωB97M-V is off by a mean of 0.31 Å³ (3.6%), which passes the limit of 6% that was set beforehand, as do its trends. It had no case like this one, so this counts as unchecked."], "vertical_ionisation_energy_eV": {"ωB97M-V": 8.02, "PBE0-D3(BJ)": 7.64, "r²SCAN-D4": 7.35, "B2GP-PLYP-D3(BJ)": 7.94}, "Hartree–Fock_orbitals_[binding_eV,kinetic_eV,electrons]": [[9.4, 41.1, 4, "moved to the ionisation energy"], [9.8, 41.6, 2], [10.2, 40.0, 2], [12.8, 42.3, 8], [14.9, 37.5, 6], [15.2, 36.4, 2], [15.5, 27.1, 6], [15.7, 26.7, 2], [17.0, 33.1, 6], [17.3, 32.3, 2], [23.7, 38.9, 8], [30.7, 48.2, 8], [51.4, 66.1, 6], [81.8, 37.7, 2], [305.9, 436.0, 8], [422.1, 601.9, 8]], "BEB_cross_section_Å²": {"10 eV": 0.792, "12 eV": 1.97, "15 eV": 4.1, "20 eV": 9.28, "30 eV": 16.9, "50 eV": 23.4, "70 eV": 25.0, "100 eV": 24.4, "200 eV": 19.6, "500 eV": 11.6, "1000 eV": 7.05}, "its_peak": {"eV": 76, "Å²": 25.0}, "BEB_rate_coefficient_for_Maxwellian_electrons_m³_per_s": {"kT = 2 eV": {"value": 1.1e-15, "with_the_methods'_highest_and_lowest_ionisation_energies": [1.1e-15, 1.5e-15]}, "kT = 3 eV": {"value": 6.6e-15, "with_the_methods'_highest_and_lowest_ionisation_energies": [6.6e-15, 8.2e-15]}, "kT = 5 eV": {"value": 3.6e-14, "with_the_methods'_highest_and_lowest_ionisation_energies": [3.6e-14, 4.1e-14]}, "kT = 10 eV": {"value": 1.8e-13, "with_the_methods'_highest_and_lowest_ionisation_energies": [1.8e-13, 1.9e-13]}}, "on_G₀W₀'s_levels": {"G₀W₀_levels_[binding_eV,kinetic_eV,electrons,make-up]": [[8.3, 43.0, 4, "79% N 2p"], [8.6, 45.0, 2, "70% N 2p"], [9.0, 43.1, 2, "67% N 2p"], [11.4, 46.4, 8, "43% N 2p, 22% H 1s"], [13.7, 37.4, 6, "40% C 2p, 31% N 2p"], [14.0, 35.8, 2, "37% C 2p, 36% N 2p"], [14.4, 27.7, 8, "53% C 2p, 29% H 1s"], [15.5, 34.4, 4, "38% N 2p, 32% C 2p"], [15.7, 32.9, 4, "37% N 2p, 33% C 2p"], [21.0, 40.2, 8, "35% H 1s, 29% C 2s"], [26.1, 48.7, 8, "47% N 2s, 20% C 2s"], [43.6, 64.9, 6, "97% Ti 3p", "DFT's"], [68.9, 37.0, 2, "95% Ti 3s", "DFT's"], [279.9, 435.6, 8, "99% C 1s", "DFT's"], [391.0, 601.4, 8, "100% N 1s", "DFT's"]], "BEB_cross_section_Å²": {"10 eV": 0.955, "12 eV": 2.41, "15 eV": 5.35, "20 eV": 11.5, "30 eV": 20.1, "50 eV": 27.0, "70 eV": 28.5, "100 eV": 27.7, "200 eV": 22.0, "500 eV": 12.9, "1000 eV": 7.84}, "its_peak": {"eV": 74, "Å²": 28.5}, "BEB_rate_coefficient_for_Maxwellian_electrons_m³_per_s": {"kT = 2 eV": 1.3e-15, "kT = 3 eV": 8.1e-15, "kT = 5 eV": 4.5e-14, "kT = 10 eV": 2.1e-13}, "agreement": "Its first level, at 8.22 eV, is 2% above ωB97M-V's vertical ionisation energy. Its peak is 14% above that on Hartree–Fock's levels, and its rate at kT = 3 eV is 23% above theirs."}, "in_ωB97M-V": {"dipole_moment_D": 0.4, "mean_polarisability_Å³": 19.3}, "atoms_in_ωB97X-D3(BJ)_Å": "Ti 0.000 0.000 0.000; C 1.164 -2.152 1.702; N 1.074 -0.739 1.373; H 0.813 -2.371 2.728; H 0.531 -2.731 1.010; H 2.194 -2.542 1.609; H 1.603 -0.155 2.006; C -2.440 -1.223 1.163; N -1.642 -0.960 -0.022; H -1.905 -0.860 2.057; H -2.623 -2.303 1.318; H -3.422 -0.714 1.142; H -2.048 -1.356 -0.859; C 0.219 0.345 -2.860; N 0.876 -0.157 -1.664; H 0.010 -0.451 -3.598; H 0.803 1.136 -3.367; H -0.753 0.793 -2.587; H 1.779 -0.573 -1.842; C -1.233 2.434 1.258; N -0.231 1.843 0.387; H -1.815 1.637 1.749; H -1.955 3.068 0.710; H -0.784 3.048 2.061; H 0.322 2.539 -0.096", "run_times": ["ωB97X-D3(BJ) relaxations of a neutral species, with its vibrations, and its single points in four functionals and with spin–orbit coupling, and its ions at that structure, its Hartree–Fock orbitals and its dipole in small fields, in PySCF (25 atoms): 2,090 s on 8 vCPUs (AMD EPYC).", "ωB97X-D3(BJ) single points of a neutral and its cation, with the neutral's Hartree–Fock orbitals and G0W0 levels, in PySCF (25 atoms): 321 s on 8 vCPUs (AMD EPYC)."]}